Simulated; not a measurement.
{"step": "CCCC* → 2 C2*", "face": "θ-CuAl₂(001)", "about": "Part of a survey of atoms and small clusters of C, B, Si and P, some with N or O, which a precursor or co-reactant might leave in the thermal atomic layer deposition of CuAl2 on itself. The slab was cut from the crystal at rev-vdW-DF2's lattice (a = 6.044, c = 4.870 Å), and is 7.1 Å thick, with its lowest 55% of atoms held and Al outermost. In rev-vdW-DF2 it had the lowest surface energy of 29 endings of 9 low-index faces that aren't polar, each in its smallest cell, at chemical potentials midway between those of the film's equilibria with its two neighbouring solids. In rev-vdW-DF2's tests of this slab with Cl, CO and an adatom, a finer k-mesh than the energies' moved an energy of adsorption by up to 0.07 eV (5.8%), a wider cell (where the site was the same) by 0.02 eV (1.8%), and more held layers by 0.10 eV (8.0%), where the percentages are of those energies' mean size. The film is taken to be this form of the crystal, though it may grow in another, or be amorphous.", "method": "Plane-wave PAW DFT in our DFT code. rev-vdW-DF2 made the structures and vibrations, from starts that learned potentials proposed, and r²SCAN+rVV10, optB88-vdW and RPBE are single points on those structures. optB88-vdW is close kin to rev-vdW-DF2, so their agreement shows little, and RPBE has no dispersion, so it binds large fragments too weakly. A star marks what is adsorbed. Each fragment is alone in its cell on a clean face, where a film that grows is crowded and rough. Energies are electronic, with no zero-point energy unless they say so. The slab is Al64Cu24, with its lowest 48 atoms held, in a cell of 1.46 nm² by 22.5 Å, with a dipole correction. Its k-mesh is 3×3 for structures and 3×3 for energies, which are extrapolated from a Gaussian smearing of 0.2 eV. Each energy had a search for lower electronic states. rev-vdW-DF2's also tested for a magnet, and the other methods have spin only where it found one. Wavenumbers are with the slab held still, so by the reduced mass the stretch of a bond to one of its atoms is too low, by up to about half where that atom is much the lighter. Reactants and products are each at their lowest found, and apart, from runs that aren't among those timed here. Atoms count as bonded within 1.22 times the sum of their covalent radii plus 0.1 Å, and hollows of different stacking aren't told apart.", "search": "The learned potential PET-MAD began 18 scans and 40 guesses with the bonds half made, and refined the lowest, which it also tried at 24 other places. Another learned potential climbed from 32 copies of the lowest tops. DFT tried 3 of the lowest paths, and a lower one may exist. Moves between sites and conformers are taken to be faster than the step. One calculator jumped between all these structures, which is the likely cause of any warning on its trajectory's energy.", "known_errors": ["Against 15 barriers of small molecules on Ru, Rh, Ir and NiAl, derived from measurements (three are those of functionals that match molecular beams, one of them RPBE), the mean absolute error was 0.41 eV (46% of the mean size) in rev-vdW-DF2, 0.50 (55%) in r²SCAN+rVV10, 0.35 (39%) in optB88-vdW and 0.16 (18%) in RPBE. On average rev-vdW-DF2 put the 7 from the gas 0.56 eV (77%) too low, the 5 splittings on the surface 0.29 eV (31%) too low and the 3 recombinations 0.28 eV (22%) too high. In rev-vdW-DF2, 29 differences between them of over 0.2 eV (0.87 on average) were 58% off, and 86% had the right sign. So rev-vdW-DF2 missed our pass mark (0.2 eV and 25%, with differences under 50% off and 85% right in sign). RPBE met it. Trends between faces are barely tested. No measured case had a halogen, a precursor or a large ligand, or was on Mo or a silicide.", "No measured case had B, Si, P, a bare cluster or a C–C scission, and the error in an energy of formation grows with each atom.", "A random 162 steps were searched again on PET-MAD alone, about three times as hard and from another seed. In rev-vdW-DF2 its top was over 0.1 eV lower (about 14% of a typical barrier) in 24, and that much higher in 11. Only 10 of the lower ones were converged saddles that lead to the products, and those were at most 0.5 eV lower.", "As a test of the program alone, VASP made r²SCAN+rVV10 single points on the same structures for 1099 steps of smaller fragments without spin. Its barriers differed from our DFT code's by a mean 0.004 eV (0.6% of their mean size), and by at most 0.03."], "outcome": "The top is a saddle that was converged on DFT's forces, with a negative curvature along its mode. DFT relaxations from its two sides gave the structures before and after it. Those could stop at 0.05 eV/Å, so either may be a shelf and no true minimum.", "top_above_the_reactants_eV": {"rev-vdW-DF2": 1.16, "r²SCAN+rVV10": 1.16, "optB88-vdW": 1.06, "RPBE": 1.33, "range": "0.27 eV, 23% of their mean size (0.10 eV without RPBE)"}, "reaction_energy_eV": {"rev-vdW-DF2": 0.01, "r²SCAN+rVV10": 0.17, "optB88-vdW": -0.06, "RPBE": 0.22, "range": "0.28 eV, 243% of their mean size (0.23 eV without RPBE)", "signs": "differ"}, "rates": {"about": "By transition-state theory, at kT/h over the highest in free energy of the top and the two sides, with no tunnelling, diffusion or count of equivalent paths. Where two fragments meet, a constant is per site, and is to be multiplied by both coverages. The adsorbate's atoms vibrate harmonically on a rigid slab, with imaginary modes and those under 50 cm⁻¹ raised to that, which understates the entropy of what is loosely bound.", "°C": [200, 300, 400], "forward": {"rev-vdW-DF2_zero_point_change_to_the_top_eV": -0.06, "rev-vdW-DF2_prefactor_over_the_top_at_300_°C_per_s": "9.3e+12", "log10_rate_constant_per_s": {"rev-vdW-DF2": [1.2, 3.3, 4.8], "r²SCAN+rVV10": [1.2, 3.3, 4.8], "optB88-vdW": [2.2, 4.1, 5.5], "RPBE": [-0.7, 1.8, 3.5], "range": [2.9, 2.3, 2.0], "range_without_RPBE": [1.0, 0.8, 0.7]}}, "backward": {"rev-vdW-DF2_zero_point_change_to_the_top_eV": -0.02, "rev-vdW-DF2_prefactor_over_the_top_at_300_°C_per_s": "2.0e+13", "log10_rate_constant_per_s": {"rev-vdW-DF2": [1.2, 3.4, 4.9], "r²SCAN+rVV10": [2.9, 4.8, 6.1], "optB88-vdW": [1.4, 3.6, 5.1], "RPBE": [1.6, 3.7, 5.2], "range": [1.7, 1.4, 1.2], "range_without_RPBE": [1.7, 1.4, 1.2]}}}, "in_rev-vdW-DF2": {"apart": {"CCCC*": "C to 2 Al; C to 1 Al (×2); C to 3 Al", "C2*": "C to 2 Al and 1 Cu (×2)"}, "along_the_path": {"before": {"eV_against_the_top_on_the_structures_mesh": -0.77, "parting_C2–C3_Å": 1.47, "bonded": "C to 2 Al and 1 Cu; C to 1 Al and 1 Cu; C to 2 Al (×2)"}, "top": {"eV_against_the_top_on_the_structures_mesh": 0.0, "parting_C2–C3_Å": 2.17, "bonded": "C to 2 Al and 1 Cu (×2); C to 3 Al; C to 2 Al"}, "after": {"eV_against_the_top_on_the_structures_mesh": -0.8, "parting_C2–C3_Å": 3.24, "bonded": "C to 2 Al and 1 Cu (×2); C to 2 Al (×2)"}}, "at_the_top": {"bonds_to_the_slab_Å": {"C1–Al(s)": [2.01, 2.06], "C1–Cu(s)": [2.15], "C2–Al(s)": [1.95, 2.51], "C2–Cu(s)": [2.12], "C3–Al(s)": [1.98, 2.35, 2.53], "C4–Al(s)": [1.98, 2.02]}, "own_bonds_Å": {"C1–C2": 1.32, "C3–C4": 1.3}, "bader_charge_e": -4.0, "bader_charges_e": {"C1": -1.23, "C2": -0.84, "C3": -0.82, "C4": -1.13}, "work_function_eV": {"clean": 4.06, "with_it": 4.25}, "d_band_centre_of_the_bonded_atoms_when_clean_eV": -3.8, "largest_move_of_a_slab_atom_Å": 0.77, "wavenumbers_cm-1": "245i 224 255 315 362 397 413 429 494 602 1446 1561", "structure_Å": "C1 0.00 0.00 0.89; C2 0.16 -1.31 0.95; C3 -1.26 -2.91 1.30; C4 -0.58 -4.01 1.49; Cu(s) -0.37 -0.85 -1.05; Al(s) -1.15 1.48 0.15; Al(s) 1.92 0.33 0.23; Al(s) 0.99 -3.06 0.65; Al(s) -2.54 -1.92 0.17; Al(s) -1.61 -5.21 0.30"}}, "notes_on_the_results": {"doubts": ["The top moves an atom of the slab by 0.77 Å, so it doesn't simply lie on the face as that was cut."]}, "run_times": ["a search for a fragment's poses with the learned potential PET-MAD (92 atoms): 606 s on 16 vCPUs (Intel Xeon).", "a search for a step's saddles with the learned potential PET-MAD (92 atoms): 374 s on 16 vCPUs (AMD EPYC).", "rev-vdW-DF2 search for a saddle and its ends in our DFT code, with the learned potential PET-MAD choosing the steps (92 atoms): 3,120 s on 16 vCPUs (Intel Xeon).", "rev-vdW-DF2 relaxation of a slab in our DFT code (88 atoms): 45 s on 16 vCPUs (AMD EPYC).", "rev-vdW-DF2 single point on a slab in our DFT code, with a search for lower electronic states, 3 runs (88 to 92 atoms): 23 to 259 s each on 16 vCPUs (AMD EPYC).", "r²SCAN+rVV10 single point on a slab in our DFT code, with a search for lower electronic states, 2 runs (88 to 92 atoms): 96 to 400 s each on 16 vCPUs (AMD EPYC, Intel Xeon).", "optB88-vdW single point on a slab in our DFT code, with a search for lower electronic states, 2 runs (88 to 92 atoms): 29 to 74 s each on 16 vCPUs (AMD EPYC, Intel Xeon).", "RPBE single point on a slab in our DFT code, with a search for lower electronic states, 2 runs (88 to 92 atoms): 28 to 34 s each on 16 vCPUs (AMD EPYC).", "searches for saddles and their ends with a learned potential, and not DFT (92 atoms): 26 s on one shared H100.", "rev-vdW-DF2 force constants of an adsorbate by finite differences in our DFT code (92 atoms): 563 s on 16 vCPUs (AMD EPYC)."]}